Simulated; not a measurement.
{"material": "amorphous SiO₂/largely crystalline HfO₂ with an oxide layer of 75% Ge and 25% Pm", "family": "dipole layers between amorphous silica and largely crystalline hafnia", "design": {"dopant": "Ge", "codopant": "Pm", "share": 25}, "added_cations_1e14_per_cm2": {"Ge": 5.44, "Pm": 1.81}, "method": "Learned potentials made this structure. NEP89 quenched the two films, and PET-MAD relaxed them, and then, with every mass set to 25 u, melted the middle of the stack at 5000 K, held it at 3200 K for 4.5 ps, cooled it to 1400 K in 9 ps and then to 100 K, and relaxed it. r²SCAN in our DFT code at 500 eV (PAW, Γ point, dipole correction) then relaxed it for up to 12 steps, towards 0.12 eV/Å. Atoms tagged 0 stayed where the potentials put them, and those tagged 2 moved as one body. The undoped stacks' and crystalline oxides' values were calculated beforehand in our DFT code, with the same PAW files. A threshold shift is the vacuum step of a blank, which is the same stack with a layer of HfO₂, less this stack's. The learned potential is poor for open 4f shells, so it melted La in place of Pm, and only the DFT relaxation tells the two apart. There Pm is trivalent, with its 4f electrons held in the core, so their levels are left out of the gap.", "check_against_measurements": "This method missed its check: for six elements, differences between mean shifts were 0.32 V off, where 0.25 was allowed and predicting no change gives 0.44. That supports a large change's direction, and not its size. The other quantities are unchecked. No measured shift was compared for Ge. No measured shift was compared for Pm.", "limits": "There is no silicon channel, gate metal or fixed charge, and the layer was put at the interface by hand. The potentials have no explicit long-range electrostatics. PET-MAD's energies favour large dipoles more than r²SCAN's do, so it probably exaggerates differences between layers. The slab's free faces can set its gap. The melt's height is fixed by an assumed volume for each oxide, which the added thickness mostly repeats.", "note": "This is one small glass. Its step scatters from glass to glass by 0.6 to 1.2 V, depending on the layer, so only the mean of many is a prediction. A state's shares are as our DFT code divides it among the atoms, and another division would give other shares.", "caution": "Some of these results are doubtful; see the notes after them.", "zero_of_the_shifts": "The blank only adds HfO₂ to HfO₂, which should shift nothing, yet its vacuum step lies 0.26 ± 0.05 V from that of the stack with no layer, for an unknown cause. So the zero of these shifts is unsure by about that much, and those from the blank were mostly more negative than the measured ones. This layer's mean shift is negative from the blank and positive from the stack with no layer, so the calculation doesn't show which way it moves a threshold.", "threshold_shift_of_all_cells_V": {"mean": -0.128, "standard_error": 0.075, "cells": 126, "mean_from_the_stack_with_no_layer": 0.147}, "r2SCAN": {"vacuum_step_hafnia_less_silica_eV": -1.941, "slab_gap_eV": 4.124, "highest_filled_state_shares": {"Si": 0.03, "O": 0.96, "Hf": 0.01, "Ge": 0.0, "Pm": 0.0}, "lowest_empty_state_shares": {"Si": 0.0, "O": 0.4, "Hf": 0.6, "Ge": 0.0, "Pm": 0.0}, "threshold_shift_V": 0.979, "largest_force_left_eV_per_angstrom": 0.068, "dopants": {"Ge": {"effective_coordination_number": 4.28, "oxygen_bond_angstrom": 1.773, "share_of_its_oxygens_on_Si": 0.33, "share_of_its_oxygens_on_Hf": 0.62}, "Pm": {"effective_coordination_number": 4.74, "oxygen_bond_angstrom": 2.35, "share_of_its_oxygens_on_Si": 0.56, "share_of_its_oxygens_on_Hf": 0.44}}, "Si_O_Si_bridges": 39, "oxygens_on_one_Si": 18, "O_O_bonds": 0}, "structure_from_the_learned_potentials": {"cell_angstrom": [10.5, 10.5, 29.0], "elements": "Si O Si O O Si Si O Si O O O O Si O Si O O O O Si O Si O O Si Si Si O O O O Si O O Si O O O Si O O O Si O Si O O O O O O O Si Si O O O O O O O Si Si Si O Si O O Si O O Hf Hf Hf Hf Hf O O O Hf Hf O Hf Hf O O O O O O Hf O O O O O O Hf Hf O Hf O O O O O O Hf O O O Hf O Hf O Hf Hf O O O O O Hf O Hf O O O O O Hf Hf O Hf Hf O O O O O O O O O O O Ge Ge O O Pm O Ge O Ge O O Ge O O O O O O Pm Ge", "tags": "11110010100100000000010111100001010100101010001010110011000111111111001122212222211122112112121211111212111212122212112122121212122112212111212211111111111111111111111", "positions_angstrom": [[7.943, 5.244, 8.616], [3.773, 1.561, 12.723], [7.502, 1.56, 14.35], [9.94, 1.804, 11.718], [0.617, 8.298, 5.665], [5.634, 7.336, 8.345], [3.627, 2.344, 11.294], [6.863, 6.361, 8.795], [1.115, 7.367, 10.949], [8.092, 10.269, 7.741], [0.619, 5.64, 5.8], [5.041, 7.956, 9.693], [3.835, 1.949, 5.174], [0.667, 4.243, 6.63], [4.625, 6.351, 7.519], [8.202, 0.136, 6.146], [4.425, 3.103, 7.416], [7.179, 9.641, 5.334], [0.771, 4.534, 8.229], [8.822, 2.155, 8.375], [4.677, 1.736, 8.254], [4.616, 3.618, 11.504], [8.435, 2.931, 7.008], [2.67, 7.112, 10.528], [6.734, 5.03, 12.409], [3.793, 5.352, 15.212], [0.956, 1.35, 11.427], [1.352, 7.004, 6.26], [7.817, 1.752, 6.023], [5.42, 7.312, 5.173], [9.778, 3.491, 6.308], [0.523, 8.694, 10.216], [3.579, 0.453, 5.817], [7.596, 2.803, 11.556], [2.006, 3.444, 6.198], [3.677, 8.402, 10.419], [9.753, 10.49, 5.666], [1.272, 7.04, 7.894], [8.273, 4.274, 16.449], [5.799, 8.831, 5.739], [3.888, 8.91, 11.92], [2.869, 7.014, 5.712], [1.439, 0.421, 12.659], [7.788, 0.97, 8.789], [6.238, 1.427, 8.578], [0.658, 9.84, 6.162], [8.259, 4.723, 10.096], [2.009, 0.063, 5.608], [9.261, 6.052, 8.092], [0.725, 9.852, 7.771], [8.054, 0.522, 10.321], [8.357, 9.485, 18.477], [3.978, 0.544, 7.395], [3.627, 3.347, 6.02], [10.317, 6.426, 16.713], [1.018, 0.716, 9.95], [5.976, 8.555, 7.332], [4.214, 4.76, 5.421], [7.401, 4.099, 7.531], [0.032, 5.218, 15.67], [1.01, 7.312, 12.546], [3.958, 1.813, 9.768], [8.052, 4.376, 11.666], [0.27, 5.991, 8.676], [8.376, 1.397, 11.65], [1.964, 2.69, 11.374], [1.306, 9.781, 9.281], [9.365, 4.672, 12.523], [4.566, 9.791, 5.256], [4.319, 6.324, 5.916], [9.263, 0.896, 19.879], [0.328, 6.106, 10.282], [6.804, 4.406, 22.295], [9.391, 2.653, 23.394], [4.14, 9.655, 23.387], [2.561, 7.945, 18.534], [9.393, 9.652, 23.391], [8.244, 0.906, 23.819], [5.394, 6.154, 21.811], [2.673, 6.155, 22.006], [1.557, 4.406, 22.298], [5.006, 6.268, 19.722], [1.244, 4.42, 20.082], [7.657, 4.344, 18.283], [9.39, 6.151, 23.393], [5.435, 4.408, 23.77], [6.649, 6.11, 18.464], [9.015, 2.338, 17.917], [0.184, 7.908, 23.76], [7.207, 8.008, 16.81], [5.049, 6.27, 15.719], [1.557, 7.906, 22.29], [0.628, 9.517, 18.052], [8.243, 4.406, 23.822], [4.316, 4.315, 14.084], [0.184, 4.401, 23.768], [6.392, 2.677, 13.991], [0.987, 6.276, 17.923], [9.919, 3.231, 16.137], [10.341, 2.667, 19.566], [4.114, 0.918, 20.329], [6.806, 7.9, 22.292], [10.295, 7.858, 15.938], [2.67, 2.658, 22.01], [6.589, 0.836, 20.134], [1.29, 1.06, 20.021], [6.443, 2.696, 18.176], [0.146, 2.648, 21.812], [5.182, 2.72, 19.766], [7.925, 6.152, 22.0], [6.525, 8.066, 20.012], [5.391, 2.664, 21.81], [6.807, 0.906, 22.292], [2.67, 9.656, 21.998], [7.63, 0.908, 18.434], [5.433, 0.907, 23.759], [2.363, 1.383, 14.231], [10.032, 9.512, 19.743], [8.244, 7.898, 23.819], [4.981, 9.033, 15.409], [7.919, 2.657, 22.005], [2.994, 7.909, 23.817], [4.792, 8.017, 18.065], [4.141, 2.657, 23.396], [1.136, 7.886, 20.097], [1.554, 0.905, 22.292], [8.919, 2.058, 14.922], [2.994, 0.904, 23.818], [3.151, 4.503, 16.415], [0.142, 9.657, 21.806], [5.434, 7.906, 23.763], [5.059, 9.582, 19.672], [2.544, 4.302, 18.28], [2.993, 4.409, 23.827], [4.142, 6.156, 23.396], [10.388, 6.095, 19.714], [5.393, 9.651, 21.803], [3.853, 1.023, 15.578], [1.287, 10.294, 15.143], [6.529, 4.295, 20.215], [0.149, 6.151, 21.813], [9.062, 7.668, 19.917], [0.184, 0.9, 23.766], [7.916, 9.653, 22.01], [4.049, 4.354, 19.797], [9.092, 6.383, 17.843], [1.147, 2.88, 14.66], [5.253, 0.164, 16.091], [7.724, 7.7, 18.532], [2.887, 9.436, 9.414], [2.691, 6.233, 14.408], [2.762, 8.458, 13.774], [0.818, 3.174, 17.814], [2.803, 0.974, 19.168], [3.354, 6.147, 18.52], [5.571, 3.84, 12.973], [2.427, 8.22, 16.497], [3.207, 9.931, 18.519], [5.527, 7.736, 16.498], [7.838, 0.674, 13.004], [5.737, 0.044, 17.816], [6.863, 0.689, 15.594], [9.204, 4.393, 19.637], [3.88, 7.989, 20.254], [3.415, 2.39, 18.365], [0.909, 4.906, 13.27], [0.942, 9.139, 16.362]]}, "structure_after_r2SCAN": {"cell_angstrom": [10.5, 10.5, 29.0], "elements": "Si O Si O O Si Si O Si O O O O Si O Si O O O O Si O Si O O Si Si Si O O O O Si O O Si O O O Si O O O Si O Si O O O O O O O Si Si O O O O O O O Si Si Si O Si O O Si O O Hf Hf Hf Hf Hf O O O Hf Hf O Hf Hf O O O O O O Hf O O O O O O Hf Hf O Hf O O O O O O Hf O O O Hf O Hf O Hf Hf O O O O O Hf O Hf O O O O O Hf Hf O Hf Hf O O O O O O O O O O O Ge Ge O O Pm O Ge O Ge O O Ge O O O O O O Pm Ge", "tags": "11110010100100000000010111100001010100101010001010110011000111111111001122212222211122112112121211111212111212122212112122121212122112212111212211111111111111111111111", "positions_angstrom": [[7.959, 5.268, 8.57], [3.917, 1.744, 12.61], [7.585, 1.631, 14.196], [10.022, 1.772, 11.621], [0.617, 8.298, 5.665], [5.634, 7.336, 8.345], [3.703, 2.485, 11.186], [6.863, 6.361, 8.795], [1.056, 7.506, 10.91], [8.092, 10.269, 7.741], [0.619, 5.64, 5.8], [5.032, 7.934, 9.696], [3.835, 1.949, 5.174], [0.667, 4.243, 6.63], [4.625, 6.351, 7.519], [8.202, 0.136, 6.146], [4.425, 3.103, 7.416], [7.179, 9.641, 5.334], [0.771, 4.534, 8.229], [8.822, 2.155, 8.375], [4.677, 1.736, 8.254], [4.75, 3.724, 11.284], [8.435, 2.931, 7.008], [2.633, 7.226, 10.593], [6.889, 5.059, 12.3], [3.878, 5.505, 14.874], [1.057, 1.462, 11.281], [1.352, 7.004, 6.26], [7.817, 1.752, 6.023], [5.42, 7.312, 5.173], [9.778, 3.491, 6.308], [0.53, 8.865, 10.216], [3.579, 0.453, 5.817], [7.699, 2.806, 11.456], [2.006, 3.444, 6.198], [3.697, 8.471, 10.407], [9.753, 10.49, 5.666], [1.272, 7.04, 7.894], [8.325, 4.482, 16.033], [5.799, 8.831, 5.739], [3.95, 9.055, 11.864], [2.869, 7.014, 5.712], [1.643, 0.505, 12.441], [7.788, 0.97, 8.789], [6.238, 1.427, 8.578], [0.658, 9.84, 6.162], [8.388, 4.734, 10.014], [2.009, 0.063, 5.608], [9.266, 6.082, 8.025], [0.725, 9.852, 7.771], [8.088, 0.478, 10.289], [8.341, 9.668, 18.091], [3.978, 0.544, 7.395], [3.627, 3.347, 6.02], [10.309, 6.641, 16.307], [1.142, 0.877, 9.79], [5.976, 8.555, 7.332], [4.214, 4.76, 5.421], [7.401, 4.099, 7.531], [0.082, 5.446, 15.264], [0.895, 7.458, 12.503], [3.945, 1.82, 9.726], [8.192, 4.372, 11.574], [0.259, 6.002, 8.65], [8.457, 1.386, 11.57], [2.03, 2.843, 11.311], [1.36, 9.88, 9.239], [9.51, 4.601, 12.426], [4.566, 9.791, 5.256], [4.319, 6.324, 5.916], [9.243, 1.08, 19.47], [0.309, 6.217, 10.25], [6.786, 4.587, 21.882], [9.374, 2.834, 22.981], [4.123, 9.836, 22.973], [2.553, 8.102, 18.149], [9.376, 9.833, 22.978], [8.227, 1.087, 23.406], [5.377, 6.334, 21.398], [2.656, 6.336, 21.593], [1.54, 4.587, 21.885], [5.006, 6.426, 19.312], [1.228, 4.615, 19.686], [7.653, 4.513, 17.846], [9.373, 6.332, 22.98], [5.417, 4.589, 23.357], [6.645, 6.286, 18.051], [9.001, 2.553, 17.537], [0.167, 8.089, 23.347], [7.202, 8.216, 16.418], [5.146, 6.41, 15.358], [1.54, 8.087, 21.877], [0.603, 9.735, 17.692], [8.226, 4.587, 23.409], [4.398, 4.386, 13.84], [0.166, 4.582, 23.354], [6.457, 2.729, 13.851], [0.973, 6.475, 17.52], [9.98, 3.439, 15.767], [10.313, 2.852, 19.171], [4.086, 1.088, 19.954], [6.789, 8.082, 21.878], [10.264, 8.088, 15.565], [2.653, 2.839, 21.597], [6.586, 1.056, 19.73], [1.281, 1.259, 19.623], [6.429, 2.879, 17.743], [0.128, 2.829, 21.399], [5.185, 2.869, 19.349], [7.907, 6.332, 21.587], [6.515, 8.242, 19.603], [5.374, 2.845, 21.397], [6.79, 1.086, 21.879], [2.653, 9.837, 21.585], [7.622, 1.092, 18.003], [5.416, 1.088, 23.346], [2.44, 1.593, 14.013], [9.995, 9.696, 19.362], [8.227, 8.079, 23.406], [4.962, 9.233, 15.046], [7.902, 2.838, 21.592], [2.976, 8.09, 23.404], [4.766, 8.182, 17.658], [4.124, 2.838, 22.983], [1.12, 8.064, 19.7], [1.537, 1.086, 21.879], [9.024, 2.107, 14.709], [2.976, 1.085, 23.404], [3.186, 4.703, 16.08], [0.125, 9.838, 21.393], [5.417, 8.087, 23.35], [5.03, 9.747, 19.293], [2.548, 4.467, 17.918], [2.976, 4.59, 23.414], [4.125, 6.337, 22.983], [10.37, 6.283, 19.306], [5.376, 9.832, 21.39], [3.895, 1.245, 15.368], [1.336, 10.52, 14.867], [6.519, 4.463, 19.798], [0.132, 6.332, 21.4], [9.039, 7.842, 19.531], [0.167, 1.082, 23.353], [7.899, 9.834, 21.596], [4.048, 4.51, 19.41], [9.088, 6.594, 17.438], [1.203, 3.098, 14.371], [5.265, 0.321, 15.8], [7.719, 7.884, 18.126], [2.918, 9.467, 9.363], [2.814, 6.389, 14.041], [2.663, 8.608, 13.559], [0.825, 3.346, 17.434], [2.791, 1.144, 18.773], [3.341, 6.312, 18.155], [5.681, 3.89, 12.783], [2.388, 8.389, 16.108], [3.175, 10.092, 18.141], [5.535, 7.914, 16.102], [7.886, 0.674, 12.909], [5.69, 0.209, 17.523], [6.952, 0.819, 15.49], [9.19, 4.59, 19.224], [3.871, 8.145, 19.86], [3.41, 2.557, 17.978], [1.024, 5.078, 13.053], [0.911, 9.342, 16.025]]}, "notes_on_the_results": {"known_limit": "Where our DFT code holds a lanthanide's 4f shell in the core, it uses pslibrary's PAW files with an added f projector. That projector was set by agreement with VASP, so a repeat in VASP isn't wholly independent. "}, "run_times": ["melt and quench of 2 cells with the learned potential PET-MAD, 64 runs (167 atoms): 2,065 to 4,726 s each on 4 vCPUs (AMD EPYC, Intel Xeon).", "r²SCAN relaxation in our DFT code, 127 runs (167 atoms): 105 to 1,175 s each on 16 vCPUs (AMD EPYC, Intel Xeon).", "HSE06 single point in our DFT code, 4 runs (167 atoms): 451 to 855 s each on 16 vCPUs (AMD EPYC)."]}